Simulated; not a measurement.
{"formula": "PbRuCl6", "space_group": "C2/m", "property": "magnetic ground state among collinear orders", "method": {"name": "r²SCAN+rVV10", "program": "dft", "known_error": "On insulators without a U in our tests, it told rightly whether a magnet has a net moment or is an antiferromagnet in 124 of 135, missed measured ordered moments by 0.4 μB on average, and gave an order to 9 of 22 that really have none. Its competing phases and elements may have used any of our builds. Put on one zero, their energies agreed within 0.13 meV per atom in nine of ten, but about one magnetic run in fifty ended in another state."}, "notes": ["The moments are spins alone, and a site's is that within a sphere whose radius is about 0.4 of its atom's shortest bond. That holds only a third to three quarters of a 4d or 5d ion's spin.", "A label such as Cl1 counts that element's sites, in the structure's order.", "The values with spin–orbit coupling rest on a further run, with no atom moved and the spins started along c. All the others leave it out.", "Without a U, the gap in r²SCAN+rVV10 of a compound with moments on an open d shell can be several times too narrow.", "The magnetic orders were compared without spin–orbit coupling, which is strong on Ru, and can change which is lowest."], "caution": "Some of these results are doubtful; see the notes after them.", "structure": {"cell": {"a": 7.78, "b": 8.825, "c": 7.288, "beta": 119.84}, "sites": [["Pb", "2a", 0, 0, 0], ["Ru", "2c", 0, 0, 0.5], ["Cl", "4i", 0.2776, 0, 0.4663], ["Cl", "8j", 0.136, 0.1848, 0.7672]], "relaxed_in": "r²SCAN+rVV10", "starting_structure": "a calculated one from the Alexandria database"}, "values": {"magnetic_order": "antiferromagnetic", "kind_of_order_is_decided_in_this_method": true, "net_moment_μB_per_formula_unit": 0.0, "site_moments_μB": {"Ru": [1.22, -1.22], "Cl1": [0.09, -0.09]}, "with_spin_orbit": {"sizes_of_spin_moments_μB": {"Ru": 1.21}}, "without_it_on_the_same_k_points": {"sizes_of_spin_moments_μB": {"Ru": 1.23}}, "list_of_orders": [{"order": "the ground state's order (spins opposed in all of the Ru–Ru pairs at 5.88 Å and all at 7.30 Å)", "energy_meV_per_magnetic_atom": -23}, {"order": "spins opposed in half of the Ru–Ru pairs at 5.88 Å and all at 7.30 Å", "energy_meV_per_magnetic_atom": -21}, {"order": "spins opposed in none of the Ru–Ru pairs at 5.88 Å and all at 7.30 Å", "energy_meV_per_magnetic_atom": -18.4}, {"order": "spins opposed in all of the Ru–Ru pairs at 5.88 Å and none at 7.30 Å", "energy_meV_per_magnetic_atom": -7.1}, {"order": "parallel spins", "energy_meV_per_magnetic_atom": 0}]}, "ground_state": {"method": "r²SCAN+rVV10", "program": "dft", "energy_above_hull_meV_per_atom": 71}, "notes_on_the_results": {"notes": ["By their coarse meshes of k-points, the list's energies can be several meV off.", "Spins are opposed in all of the Ru–Ru pairs at 5.88 Å and in all at 7.29 Å.", "This is the lowest state found from 11 collinear starts. The list's distances and energies, per Ru, are from rougher runs with fewer k-points, on the structure relaxed from parallel spins. With the two compared states relaxed and with the full k-points, this state lies 24 meV per Ru below parallel spins. The list leaves out further states, from −4.5 up."]}}